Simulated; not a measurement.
{"formula": "SrMg4Sn2", "space_group": "P4_2/mnm", "property": "Mössbauer parameters", "of": {"nucleus": "119Sn"}, "method": {"name": "r²SCAN", "program": "dft", "known_error": "In our tests its isomer shifts missed 27 measured ones by 0.12 mm/s on average, and its splittings were typically a quarter off, and too large for tin(II)."}, "notes": ["The parameters are for atoms at rest. Velocities are for the γ ray of 23.87 keV. The splitting has the sign of eQVzz, for the excited level's tabulated quadrupole moment Q of −132 mb (Stone, IAEA, INDC(NDS)-0833, 2021).", "The isomer shift is against CaSnO₃ or SnO₂, from the density at the nucleus by a straight line that is fitted to the measured shifts of 27 sites. How well it ranks similar crystals hasn't been tested.", "Spin–orbit coupling is left out, which can move the gradients at and beside Sn. In our tests it moved some heavy elements' by next to nothing, and Bi's in Bi₂Se₃ by over half."], "structure": {"cell": {"a": 8.939, "c": 4.61}, "sites": [["Sr", "2a", 0, 0, 0], ["Mg", "8i", 0.1566, 0.5888, 0], ["Sn", "4f", 0.2862, 0.2862, 0]], "relaxed_in": "r²SCAN", "starting_structure": "a calculated one from the Alexandria database"}, "values": {"sites": {"Sn": {"isomer_shift_mm_per_s": 1.91, "quadrupole_splitting_mm_per_s": -0.76, "Vzz_1e21_V_per_m2": 9.17, "asymmetry": 0.05, "Vzz_axis": "at right angles to c"}}}, "ground_state": {"method": "r²SCAN", "program": "dft", "energy_above_hull_meV_per_atom": 17, "magnetic_order": "none"}, "notes_on_the_results": {"notes": ["By Löwdin's projections, Sn's valence shell holds 1.61 s and 4.14 p electrons, of which the p orbital along the axis of Vzz holds 1.33 electrons, and the two across it 1.41 each on average. These counts move charge from anions to cations, so they compare only between sites with like neighbours, and to about 0.03 electron. In our tests an imbalance of under 0.2 electron followed the gradient poorly. In a few test crystals an s electron was worth about +3.6 mm/s of shift, and a p electron −0.4."]}, "run_times": {"this_property": ["r²SCAN single point with electric field gradients (14 atoms, 504 k-points): 11 s on 16 vCPUs (AMD EPYC).", "r²SCAN single point with electric field gradients (14 atoms, 224 k-points): 27 s on 4 vCPUs (AMD EPYC).", "r²SCAN single point (14 atoms, 224 k-points): 38 s on 4 vCPUs (AMD EPYC).", "Together these used 7.3 vCPU-minutes."]}}